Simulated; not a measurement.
{"formula": "Cs3LiHg2F9", "space_group": "P-3m1", "property": "magnetocrystalline anisotropy and orbital moments", "method": {"name": "r²SCAN with spin–orbit coupling, by second variation with a local stand-in for r²SCAN's exchange–correlation kernel in the spins' response", "program": "dft", "known_error": "On 20 ferromagnetic metals in our tests, given their measured structures and orders, it had the measured easy direction for 15 and the anisotropy constant within a factor of two for 10, but another order can reverse its sign."}, "notes": ["These values belong to the calculated collinear order, which may well not be the real one, and another order would have others.", "The finest k-mesh has 1,152 points, with 146 empty bands and a smearing of 0.1 eV.", "An element's sites are numbered as they come in the structure.", "The remaining notes are on the crystal's structure and ground state.", "Without a U, r²SCAN can turn an insulating oxide or halide with moments into a metal.", "r²SCAN can give a metal moments that are too large, or that the real one lacks, and can choose the wrong order."], "caution": "The crystal's structure or ground state is in some doubt; see the notes after the results.", "structure": {"cell": {"a": 6.25, "c": 7.682}, "sites": [["Cs", "1a", 0, 0, 0], ["Cs", "2d", "1/3", "2/3", 0.3422], ["Li", "1b", 0, 0, 0.5], ["Hg", "2d", "1/3", "2/3", 0.8197], ["F", "3e", 0.5, 0, 0], ["F", "6i", 0.1613, 0.8387, 0.6644]], "relaxed_in": "r²SCAN", "starting_structure": "a calculated one from the Alexandria database"}, "values": {"anisotropy_constant_MJ_per_m3": null}, "ground_state": {"method": "r²SCAN", "program": "dft", "energy_above_hull_meV_per_atom": 17, "magnetic_order": "ferromagnetic", "kind_of_order_is_decided_in_this_method": false}, "notes_on_the_results": {"notes": ["None of the figures below is given as a value, since it is an oxide or a halide that comes out as a metal, which is often false and then spoils the anisotropy.", "Spin–orbit coupling is added to the collinear state by second variation. In r²SCAN the spin moments within atomic spheres are Hg 0.16, F1 0.11, F2 0.07 μB.", "The spins come out lying in the plane at right angles to c. Along c they cost 0.0002 meV per magnetic atom more, so K = −0.0002 MJ/m³, to within about 0.0017 from the k-points and their smearing.", "Orbital moments within atomic spheres, in second variation, with the spins along c and then along a, and positive where parallel to the atom's spin: Hg 0.070 and 0.070; F1 −0.006 and −0.007; F2 −0.005 and −0.004 μB.", "The remaining notes are on the crystal's structure and ground state.", "The magnetic order is undecided, since the lowest states are too close to rank with confidence.", "The Hg ions lie on a symmetry axis and, by a rough count from the net moment, may have their d level partly filled, and no run started from a Jahn–Teller distortion that alternates from ion to ion. So r²SCAN could have missed a gap that needs such a distortion, or an order of the orbitals or charges.", "The ground state's Fermi level lies about 0.2 eV below a gap of about 2.7 eV, with 1 hole between them for every 15 atoms."]}, "run_times": {"this_property": ["r²SCAN single point with force-theorem magnetic anisotropy, 2 runs (15 atoms, 144 k-points, spin-polarised): 16 s and 2.4 min (1,152-point k-mesh for the non-self-consistent bands) on 16 vCPUs.", "pymatgen, Ewald sums of magnetic dipoles: 1 s on 4 vCPUs (AMD EPYC).", "Together these used 42 vCPU-minutes."]}}